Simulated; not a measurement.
{"formula": "KNiF3", "space_group": "Pm-3m", "property": "relaxed structure and ground state", "method": {"name": "r²SCANh", "program": "dft", "in_general": "The crystal is relaxed with density functional theory in a plane-wave PAW code, using r²SCANh, a hybrid of r²SCAN with a tenth of exact exchange, with spin. DFT starts from a learned potential's guess (PET-MAD or PET-OMat) where that lies near the starting structure, and from the starting structure too where the guess goes far. A few collinear magnetic orders are tried wherever a moment survives, and the relaxation keeps the starting symmetry unless such an order lowers it. All this is at 0 K, for perfectly ordered crystals, without zero-point energy, spin–orbit coupling, a Hubbard U or long-range dispersion forces. Here r²SCAN relaxes each crystal first and searches its magnetic orders. r²SCANh then relaxes it again on a coarser k-mesh, and its energy is corrected to the usual mesh by the change that r²SCAN shows between the two. That leaves an error of about 2 meV per atom in an insulator, and up to 20 in a metal. Where both functionals give a crystal no moments and a gap of over 0.15 eV, and r²SCAN shows that the coarser mesh displaces its structure, that is corrected in the same way.", "caveats": ["Elemental Ni's magnetic order and energy are in doubt, since its d orbitals have several states. In our tests in HSE06, a ferromagnet of lower symmetry lay 0.05 eV per atom below the cubic one that was compared."]}, "notes": ["Elemental Ni's magnetic order and energy are in doubt, since its d orbitals have several states. In our tests in HSE06, a ferromagnet of lower symmetry lay 0.05 eV per atom below the cubic one that was compared."], "values": {"volume_Å3_per_atom": 12.72, "density_g_per_cm3": 4.04, "formation_energy_eV_per_atom": -2.811, "band_gap_eV": 5.28, "least_direct_gap_eV": 5.28, "magnetic_order": "antiferromagnetic", "net_spin_moment_μB_per_formula_unit": 0.0, "largest_atomic_spin_moment_μB": 1.73}, "structure": {"cell": {"a": 3.991}, "sites": [["K", "1a", 0, 0, 0], ["Ni", "1b", 0.5, 0.5, 0.5], ["F", "3c", 0, 0.5, 0.5]], "relaxed_in": "r²SCANh", "starting_structure": "a measured one from the Crystallography Open Database", "before_relaxation": {"space_group": "Pm-3m", "cell": {"a": 4}, "sites": [["K", "1a", 0, 0, 0], ["Ni", "1b", 0.5, 0.5, 0.5], ["F", "3c", 0, 0.5, 0.5]]}}, "measured": ["Measured at an unlisted temperature: a = 4.000 Å (Wyckoff, The Structure of Crystals, second edition, 1931; COD 5910032). Cells that old were often given in kX units, and so may be 0.2% too short. The relaxed volume is 0.7% smaller."], "notes_on_the_results": {"notes": ["Relaxed KNiF₃: space group Pm-3m, 5 atoms in the primitive cell, 12.72 Å³ per atom, 4.04 g/cm³", "Neighbours: K has 12 F at 2.82 Å [KF₁₂ cuboctahedron]. Ni has 6 F at 2.00 Å [NiF₆ octahedron]. F has 2 Ni at 2.00 Å (180° apart) and 4 K at 2.82 Å. The shortest K–Ni distance is 3.46 Å, K–K 3.99 Å and Ni–Ni 3.99 Å.", "Formation energy: −2.811 eV per atom, from bcc K (space group Im-3m), ferromagnetic fcc Ni (space group Fm-3m) and F₂ molecules.", "Magnetism: antiferromagnetic, with no net moment. Spins are opposed in all of the Ni–Ni pairs at 3.99 Å and in none at 5.64 Å. The spins form alternating (111) layers, 2.3 Å apart. The pairs that F bridges at over 140° are Ni–F–Ni at 3.99 Å (180°), all opposed. The moments within atomic spheres, whose radii are about 0.4 of each atom's shortest bond and so grow with it, are Ni ±1.73 μB. r²SCAN searched the magnetic orders from five collinear starts, and its best with opposed spins was then relaxed in r²SCANh, as were parallel spins. In r²SCANh it lies 82 meV per Ni below them. In r²SCAN itself, the best order with opposed spins lies 113 meV per Ni below parallel spins.", "r²SCAN had relaxed the crystal to 12.88 Å³ per atom.", "Band gap (r²SCANh): 5.28 eV, direct. That is in the zone of the magnetic cell, which is twice as large as the crystal's primitive cell and folds its bands. On this structure r²SCAN's gap is 3.25 eV, and its least direct gap is 3.27 eV."]}, "run_times": {"this_calculation": ["r²SCAN single point, 14 runs: from 3 s (5 atoms, 5×5×5 k-mesh, light settings) to 8 s (10 atoms, 54 k-points, spin-polarised, light settings) on 4 vCPUs, summing to 63 s.", "r²SCAN relaxation (5 atoms, 128 k-points, spin-polarised, 5 steps): 5 s on 4 vCPUs (AMD EPYC).", "r²SCANh single point, 3 runs (spin-polarised): from 4 s (5 atoms, 54 k-points) to 8 s (10 atoms, 4×4×4 k-mesh) on 16 vCPUs (AMD EPYC), summing to 19 s.", "PBEsol+U single point, 2 runs (spin-polarised): 4 s (10 atoms, 3×3×3 k-mesh) and 5 s (5 atoms, 54 k-points) on 4 vCPUs.", "r²SCANh single point, 2 runs (spin-polarised): 15 s (5 atoms, 54 k-points) and 16 s (10 atoms, 3×3×3 k-mesh) on 16 vCPUs (AMD EPYC).", "r²SCANh relaxation, 2 runs (spin-polarised, 4 steps): 15 s (5 atoms, 54 k-points) and 16 s (10 atoms, 3×3×3 k-mesh) on 16 vCPUs (AMD EPYC).", "r²SCAN single point with band energies, 2 runs (10 atoms, 7×7×7 k-mesh, spin-polarised): 5 s (bands at 6 k-points) and 8 s (bands at 33 k-points) on 4 vCPUs (AMD EPYC).", "Together these used 28 vCPU-minutes."]}}